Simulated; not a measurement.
{"formula": "CsLiRe2O8", "space_group": "P-3m1", "property": "relaxed structure and formation energy", "method": {"name": "r²SCAN", "program": "our DFT code", "known_error": "On oxides and halides in our tests, it missed measured formation enthalpies by 0.07 eV per atom and volumes by 1% on average. Its competing phases and elements may have used any of our builds. Put on one zero, their energies agreed within 0.13 meV per atom in nine of ten, but about one magnetic run in fifty ended in another state."}, "notes": ["A learned potential took the relaxation's first steps, and DFT finished it. No distortion of lower symmetry was looked for, except any that an order of spins or orbitals brings, so the crystal may be unstable against one.", "The values with spin–orbit coupling rest on a further run, with no atom moved. All the others leave it out. In our tests on six compounds, our DFT code and VASP differed by 0.01 eV per atom on average in the coupling's effect on the formation energy.", "The hull is built from a list of measured and predicted phases of these elements, in the same method. Most of those were relaxed by a learned potential and then loosely by DFT, which in a few left the potential's cell as it was.", "In our tests the cohesive energies of 22 transition metals missed by 0.4 eV per atom on average, and a compound carries its elements' errors in proportion.", "A label such as O1 counts that element's sites, in the structure's order.", "The formation energy is relative to bcc Cs, bcc Li, hcp Re and O₂ molecules.", "Our list of phases has no other structure of this formula, so none was compared.", "The gap in r²SCAN is typically 20 to 30% too narrow, by our tests."], "structure": {"cell": {"a": 5.807, "c": 7.869}, "sites": [["Cs", "1a", 0, 0, 0], ["Li", "1b", 0, 0, 0.5], ["Re", "2d", "1/3", "2/3", 0.2734], ["O", "2d", "1/3", "2/3", 0.0534], ["O", "6i", 0.1704, 0.8296, 0.3425]], "relaxed_in": "r²SCAN", "before_relaxation": {"source": "a calculated one from the Alexandria database", "space_group": "P-3m1", "cell": {"a": 5.895, "c": 8.137}, "sites": [["Cs", "1a", 0, 0, 0], ["Li", "1b", 0, 0, 0.5], ["Re", "2d", "1/3", "2/3", 0.2752], ["O", "2d", "1/3", "2/3", 0.0594], ["O", "6i", 0.1704, 0.8296, 0.3432]]}}, "values": {"formation_energy_eV_per_atom": -2.015, "energy_above_hull_meV_per_atom": 12, "cohesive_energy_eV_per_atom": 5.35, "band_gap_eV": 4.73, "gap_is_direct": true, "least_direct_gap_eV": 4.73, "density_g_per_cm3": 4.63, "volume_Å3_per_atom": 19.15, "magnetic_order": "none", "formation_energy_with_spin_orbit_eV_per_atom": -2.003, "band_gap_with_spin_orbit_eV": 4.69, "least_direct_gap_with_spin_orbit_eV": 4.69, "dimensions_of_bonding": 3, "is_polar": false, "nearest_neighbours_Å": {"Re–O": 1.73, "Li–O": 2.11, "Cs–O": 3.19}, "neighbours": {"Cs": "12 O (6 at 3.19 and 6 at 3.38 Å)", "Li": "6 O at 2.11 Å [LiO₆ octahedron]", "Re": "4 O at 1.73 Å [ReO₄ tetrahedron]", "O1": "1 Re at 1.73 Å and 3 Cs at 3.38 Å", "O2": "1 Re at 1.73 Å, 1 Li at 2.11 Å and 1 Cs at 3.19 Å"}, "shortest_distances_of_other_pairs_Å": {"Li–Re": 3.8, "Cs–Li": 3.93, "Cs–Re": 3.98}, "lowest_mixture_of_other_formulas": [{"formula": "CsReO4", "space_group": "Pnma", "share_of_atoms": 0.5, "formation_energy_eV_per_atom": -2.056, "structure_is_from": "the Materials Project"}, {"formula": "LiReO4", "space_group": "P-1", "share_of_atoms": 0.5, "formation_energy_eV_per_atom": -1.997, "structure_is_from": "the Materials Project"}], "energy_above_that_mixture_meV_per_atom": 12}, "notes_on_the_results": {"notes": ["Through its 6 O, Li shares corners with 6 Re. Through its 4 O, Re shares corners with 3 Li. That count leaves out Cs.", "No moments survive from a start with parallel spins.", "The band gap is direct, at Γ."]}, "run_times": {"relaxation_and_ground_state": ["The learned potential PET-MAD, first guess at the structure, which DFT may not use (12 atoms): 11 s on 4 vCPUs (AMD EPYC).", "Our DFT code, r²SCAN single point, 3 runs (12 atoms): from 14 s (48 k-points, spin-polarised) to 17 s (240 k-points) on 4 vCPUs (Intel Xeon), summing to 45 s.", "Our DFT code, r²SCAN relaxation (12 atoms, 48 k-points, 5 steps): 25 s on 4 vCPUs (Intel Xeon).", "Our DFT code, r²SCAN single point with band energies, 2 runs (12 atoms, 48 k-points): 5 s (bands at 38 k-points) and 13 s (bands at 19 k-points) on 4 vCPUs.", "Our DFT code, r²SCAN+SOC single point with band energies (12 atoms, 36 k-points, bands at 7 k-points): 9 s on 16 vCPUs (Intel Xeon).", "Together these used 9.0 vCPU-minutes."]}}